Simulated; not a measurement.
{"formula": "Fe3O4F2", "space_group": "C2/m", "property": "electric field gradients and quadrupole couplings", "method": {"name": "r²SCAN+U (U = 2.5 eV on Fe)", "program": "dft", "known_error": "In our tests on 74 crystals, none a known magnet or with a U, 83 quadrupole couplings lay typically 10% from the measured ones, but small ones can be far off, and in four salts with nearly degenerate d orbitals Fe's Mössbauer splittings were mostly 1.6 to 3 times too large."}, "notes": ["The gradients are for atoms at rest. Vzz is the tensor's principal value of largest size. A coupling is the size of eQVzz/h, for the isotope's tabulated quadrupole moment Q (Stone, IAEA, INDC(NDS)-0833, 2021). A site's number counts its element's sites in the structure's order.", "The gradients are those of the magnetic state, whose order, uneven filling of the orbitals or slight distortion can give a site a gradient or an asymmetry that the structure's symmetry forbids. Where it makes a site's atoms differ, the largest is given. An NQR line leaves out the hyperfine field of that order, which would split it.", "The remaining notes are on the crystal's structure and ground state.", "In our tests on oxides, the gap in r²SCAN with a U missed measured ones by 0.5 eV on average, and was about as often too wide as too narrow.", "r²SCAN+U can choose the wrong magnetic order, or give one to a crystal that really has none."], "caution": "Some of these results are doubtful; see the notes after them.", "structure": {"cell": {"a": 9.168, "b": 6.27, "c": 7.379, "beta": 115.63}, "sites": [["Fe", "2a", 0, 0, 0], ["Fe", "2c", 0, 0, 0.5], ["Fe", "4i", 0.3179, 0, 0.3403], ["Fe", "4i", 0.3336, 0, 0.8297], ["O", "4g", 0, 0.2954, 0], ["O", "4i", 0.0952, 0, 0.2782], ["O", "8j", 0.1627, 0.1946, 0.6551], ["F", "4i", 0.2397, 0, 0.0355], ["F", "4i", 0.4421, 0, 0.6383]], "relaxed_in": "r²SCAN+U (U = 2.5 eV on Fe)", "starting_structure": "a calculated one from the Materials Project"}, "values": {"sites": {"Fe1": {"Vzz_1e21_V_per_m2": 9.63, "asymmetry": 0.24}, "Fe2": {"Vzz_1e21_V_per_m2": -4.89, "asymmetry": 0.94}, "Fe3": {"Vzz_1e21_V_per_m2": 9.97, "asymmetry": 0.97}, "Fe4": {"Vzz_1e21_V_per_m2": 8.47, "asymmetry": 0.64}, "O1": {"Vzz_1e21_V_per_m2": -7.58, "asymmetry": 0.82, "Vzz_axis": "at 90° to its shortest bond (to Fe)", "isotope": "17O", "quadrupole_coupling_size_MHz": 4.69, "highest_NQR_line_MHz": 1.28}, "O2": {"Vzz_1e21_V_per_m2": -9.15, "asymmetry": 0.72, "Vzz_axis": "along b", "isotope": "17O", "quadrupole_coupling_size_MHz": 5.66, "highest_NQR_line_MHz": 1.57}, "O3": {"Vzz_1e21_V_per_m2": -6.99, "asymmetry": 0.86, "Vzz_axis": "at 89° to its shortest bond (to Fe)", "isotope": "17O", "quadrupole_coupling_size_MHz": 4.33, "highest_NQR_line_MHz": 1.17}, "F1": {"Vzz_1e21_V_per_m2": -8.77, "asymmetry": 0.86}, "F2": {"Vzz_1e21_V_per_m2": -9.48, "asymmetry": 0.51}}}, "ground_state": {"method": "r²SCAN+U", "program": "dft", "energy_above_hull_meV_per_atom": 97, "magnetic_order": "ferrimagnetic"}, "notes_on_the_results": {"notes": ["By Löwdin's projections, O1's p orbital along the axis of Vzz holds 1.81 electrons, and the two across it 1.65 each on average; O2's p orbital along the axis of Vzz holds 1.81 electrons, and the two across it 1.62 each on average; O3's p orbital along the axis of Vzz holds 1.81 electrons, and the two across it 1.65 each on average. These counts move charge from anions to cations, so they compare only between sites with like neighbours, and to about 0.03 electron. In our tests an imbalance of under 0.2 electron followed the gradient poorly.", "Where the asymmetry is near 1, Vzz's sign and axis say little.", "The remaining notes are on the crystal's structure and ground state.", "Another structure of this formula, one from the Materials Project in space group Pnnm, lies 20 meV per atom below the crystal.", "The electrons with a U may settle in several states, and this is the lowest that a search found in this cell."]}, "run_times": {"this_property": ["r²SCAN+U single point with electric field gradients (18 atoms, 192 k-points, spin-polarised): 32 s on 16 vCPUs (AMD EPYC).", "r²SCAN+U single point (18 atoms, 192 k-points, spin-polarised): 35 s on 16 vCPUs (AMD EPYC).", "Together these used 18 vCPU-minutes."]}}